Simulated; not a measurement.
{"formula": "La5Ir2", "space_group": "C2/c", "property": "magnetic moments under pressure", "method": {"name": "r²SCAN, from cells of slightly less and more volume with the shape and atoms relaxed, at 0 K", "program": "dft", "known_error": "In our tests of r²SCAN on three strongly magnetic metals, the net moment's fall with pressure was within 12% of the measured one in two of them, but three times too small in YFe₂, and in 29 crystals whose d ln m/d ln V was 1 or more, another meta-GGA found no magnetic order in half, and typically differed by a factor of two in the rest."}, "notes": ["The values leave out spin–orbit coupling."], "caution": "Some of these results are doubtful; see the notes after them.", "structure": {"cell": {"a": 17.014, "b": 6.845, "c": 7.393, "beta": 94.97}, "sites": [["La", "4e", 0, 0.0736, 0.25], ["La", "8f", 0.0912, 0.3935, 0.9095], ["La", "8f", 0.2157, 0.064, 0.3294], ["Ir", "8f", 0.1126, 0.2097, 0.5812]], "relaxed_in": "r²SCAN", "starting_structure": "a calculated one from the Materials Project"}, "values": {"log_moment_slope_with_log_volume": 2.7, "hydrostatic_bulk_modulus_GPa": 45.2}, "ground_state": {"method": "r²SCAN", "program": "dft", "energy_above_hull_meV_per_atom": 0, "magnetic_order": "ferromagnetic", "kind_of_order_is_decided_in_this_method": false}, "notes_on_the_results": {"notes": ["With 2% less and more volume (steps of 0.02 in ln V), and the shape and atoms relaxed, in the same magnetic order, the pressure changes by +0.94 and −0.87 GPa, which is a bulk modulus of 45.2 GPa. Each 1% of volume changes a by 0.38%, b by 0.33% and c by 0.28%, and the angles too.", "The integral of the spin density's size, which is 0.09 μB per atom, changes by −5.69% when squeezed and by +5.11% when stretched, so d ln m/d ln V is 2.70. The net moment changes by −0.017 and +0.011 μB per formula unit.", "Its elastic constants didn't settle whether the structure is mechanically stable, and these results are for it with its symmetry kept.", "The remaining notes are on the crystal's structure and ground state.", "The magnetic order is undecided, since the lowest states are too close to rank with confidence. DFT often gives a metal weak moments that the real one lacks, so this one's may not be real."]}, "run_times": {"this_property": ["r²SCAN relaxation in a fixed cell, 9 runs (14 atoms, 200 k-points, spin-polarised): from 2.1 min (1 step) to 5.3 min (4 steps) on 16 vCPUs (AMD EPYC), summing to 32 min."]}}